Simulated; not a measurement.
{"formula": "Cu2MgSnTe4", "space_group": "I-4", "property": "point defect", "of": {"defect": "Mg on Cu's site", "site": ["Cu", "2c", 0, 0.5, 0.25]}, "method": {"name": "r²SCAN+rVV10 supercell at one k-point, searched from several starting structures in PBEsol, corrected for its size, and set against HSE06's band edges", "program": "VASP 6.6.1, with our DFT code for the band edges and the permittivity, and pydefect 0.10.1 for the correction"}, "notes": ["Charges from +1 to −1 were calculated, in a supercell of 48 atoms whose images lie 11.6 Å apart. There, at one mean-value k-point, away from Γ, VASP relaxed eleven defect structures with PBEsol, and then, with r²SCAN+rVV10, the best at each charge that the defect held. A relaxation stops, often at its first step in the second functional, once it is predicted to gain under 4 meV more in the first or 8 meV in the second, and that gain is counted. One that runs out of steps may have up to 50 meV left. The size correction (after Kumagai and Oba) uses a static permittivity of 11.8 to 12.0 by axis, from our DFT code's perturbation theory with r²SCAN. That functional gives this crystal a direct gap of only 0.30 eV, so the permittivity is a rough one, from a coarse k-mesh that avoids the points of high symmetry. Of two sites it is on the one that is lowest at a charge of +1, by 0.06 eV in PBEsol. Its other charges were started only there, and on another site its levels may differ.", "Only the nearest neighbours are listed, so longer bonds may be left out.", "The remaining notes are on the crystal's structure and ground state.", "The ground state's two gaps alone don't show whether spin–orbit coupling has inverted the bands.", "r²SCAN+rVV10 puts Cu's and Ag's filled d levels too high, so such a compound's gap is typically 0.6 to 1.1 eV too narrow, and can close.", "With spin–orbit coupling a gap in r²SCAN+rVV10 is usually too narrow, unless the bands are inverted, so it needn't be nearer the real one than the gap without."], "caution": "Some of these results are doubtful; see the notes after them.", "structure": {"cell": {"a": 6.178, "c": 12.358}, "sites": [["Cu", "2a", 0, 0, 0], ["Cu", "2c", 0, 0.5, 0.25], ["Mg", "2b", 0, 0, 0.5], ["Sn", "2d", 0, 0.5, 0.75], ["Te", "8g", 0.2196, 0.2509, 0.1233]], "relaxed_in": "r²SCAN+rVV10", "starting_structure": "a calculated one from the Open Quantum Materials Database"}, "values": {"host_band_gap_eV": 0.71, "stable_charges": [1, 0], "transition_levels": [{"charges": "+1/0", "above_valence_band_eV": 0.69, "below_conduction_band_eV": 0.02, "kind": "shallow donor"}], "formation_energy_with_fermi_level_at_valence_band_top_eV": {"+1": 0.03, "0": 0.72}, "formation_energy_with_fermi_level_in_mid_gap_eV": 0.39, "growth_for_these_energies": {"favours_the_defect": "most", "chemical_potentials_from_elements_at_0_K_eV": {"Mg": -1.84, "Cu": 0.0}, "in_equilibrium_with": ["the phases into which the crystal would decompose, in its place", "solid MgTe from the Materials Project", "solid SnTe from the Materials Project", "solid Cu₅Sn₂Te₇ from the Materials Project"]}}, "ground_state": {"method": "r²SCAN+rVV10", "program": "our DFT code", "energy_above_hull_meV_per_atom": 30, "magnetic_order": "none"}, "notes_on_the_results": {"notes": ["Aligned by the mean electrostatic potential, HSE06's valence-band top lies 0.41 eV below r²SCAN+rVV10's, and its conduction-band bottom 0.09 eV above r²SCAN+rVV10's, whose gap is 0.21 eV with the supercell's settings. These values leave out spin–orbit coupling, which narrows the ground state's gap by 0.15 eV. Unless it is said below, a deep level stays put while those edges move, so its depth changes by that edge's shift.", "The level (+1/0) is shallow: no deeper state of its electron was found by a search that began in PBEsol, and a hydrogen-like model with a calculated band mass of 0.23 free-electron masses binds it by roughly 0.022 eV.", "At a charge of +1, it has 4 Te at 2.76 Å, where Cu had 4 Te at 2.58 Å.", "These energies put the crystal 30 meV per atom above its competing phases of other formulas, so it is taken as level with them, which narrows the chemical potentials' range or fixes them.", "At a charge of −1 the extra electrons spread widely from each of the search's usual starting structures that settled in PBEsol, whose conduction band lies too low. So four distorted starting structures were relaxed again at a k-point where that band lies 0.20 eV higher. None gave a settled structure with those electrons localised in the gap. A DX centre isn't ruled out."], "on_the_method": {"known_error": "This sort of defect wasn't checked systematically, but donors' levels deeper than 0.1 eV were 0.4 eV from measured ones on average, and anion vacancies' 0.6 eV; formation energies were 0.5 eV off for Schottky and Frenkel pairs, nearly all in halides, and a like calculation of neutral oxygen vacancies was 0.8 eV off."}}, "run_times": {"this_property": ["Our DFT code, r²SCAN single point, 2 runs (8 atoms): 8 s (36 k-points) and 13 s (144 k-points) on 4 vCPUs (AMD EPYC).", "Our DFT code, r²SCAN single point with band energies, 3 runs (8 atoms, 5×5×5 k-mesh): from 11 s (bands at 3 k-points) to 29 s (bands at 80 k-points) on 4 vCPUs (AMD EPYC), summing to 53 s.", "Our DFT code, HSE06 single point with band energies, 2 runs (8 atoms, 75 k-points): 70 s (bands at 3 k-points) and 91 s (bands at 2 k-points) on 16 vCPUs.", "Our DFT code, HSE06 single point (8 atoms, 75 k-points): 54 s on 16 vCPUs (Intel Xeon).", "Our DFT code, r²SCAN single point with band energies (8 atoms, 75 k-points, bands at 4 k-points): 14 s on 4 vCPUs (Intel Xeon).", "Our DFT code, r²SCAN DFPT permittivity and Born charges with their ground state (8 atoms, 32 k-points): 14 min on 4 vCPUs (Intel Xeon).", "Our DFT code, r²SCAN DFPT Γ-point phonons with their ground state (8 atoms, 32 k-points): 14 min on 16 vCPUs (Intel Xeon).", "pydefect, finite-size charge corrections, 10 runs: 2 s each on 4 vCPUs (Intel Xeon), summing to 20 s.", "Its runs, timed or not, include those on the perfect crystal, and any on an element, but not those behind its hull of competing phases."]}}